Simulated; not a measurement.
{"formula": "MnAl2I6Cl2", "space_group": "C2/m", "property": "Bader charges", "method": {"name": "r²SCAN+U+rVV10 (U = 1.7 eV on Mn), with Bader's analysis of the density", "program": "our DFT code", "known_error": "In our tests on over 100 crystals, our DFT code's and VASP's mean charges of an element differed by 0.01 e in the median, and by about 0.3 e at most, in perchlorates, where our DFT code's match a calculation with all the electrons."}, "notes": ["A Bader charge is not an oxidation state: in a salt it's usually smaller, and in an alloy it also counts how the atoms share the space.", "Our own script averages the atoms' charges, and gives any maximum of the density on a bond between two like atoms of a non-metal or metalloid to those atoms.", "The values leave out spin–orbit coupling.", "The remaining notes are on the crystal's structure and ground state.", "In our tests on five chlorides and bromides, the gap in r²SCAN with a U was up to 1.5 eV too narrow.", "r²SCAN+U+rVV10 can choose the wrong magnetic order, or give one to a crystal that really has none."], "caution": "The crystal's structure or ground state is in some doubt; see the notes after the results.", "structure": {"cell": {"a": 12.982, "b": 9.846, "c": 6.328, "beta": 96.54}, "sites": [["Mn", "2a", 0, 0, 0], ["Al", "4i", 0.1957, 0, 0.6266], ["I", "4i", 0.3863, 0, 0.7344], ["I", "8j", 0.1053, 0.2047, 0.7761], ["Cl", "4i", 0.1684, 0, 0.2807]], "relaxed_in": "r²SCAN+U+rVV10 (U = 1.7 eV on Mn)", "starting_structure": "a calculated one from the Open Quantum Materials Database"}, "values": {"mean_charges_e": {"Mn": 1.3, "Al": 2.27, "I": -0.69, "Cl": -0.84}, "mean_basin_volumes_Å3": {"Mn": 13.2, "Al": 6.1, "I": 50.9, "Cl": 34.4}}, "ground_state": {"method": "r²SCAN+U+rVV10", "program": "our DFT code", "energy_above_hull_meV_per_atom": 18, "magnetic_order": "antiferromagnetic", "kind_of_order_is_decided_in_this_method": false}, "notes_on_the_results": {"notes": ["The remaining notes are on the crystal's structure and ground state.", "The magnetic order is undecided, since the lowest states are too close to rank with confidence.", "The gap depends on the order: in r²SCAN+U+rVV10 and on the same k-points, another state, with a net moment of 5.0 μB per formula unit, has a gap that is 0.07 eV narrower."]}, "run_times": {"this_property": ["Our DFT code, r²SCAN+U+rVV10 single point with Bader charges (22 atoms, 48 k-points, spin-polarised): 47 s on 16 vCPUs (AMD EPYC)."]}}